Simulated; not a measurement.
{"formula": "NaSr2LaTi4O12", "space_group": "P-42m", "property": "refractive index and optical absorption", "method": {"name": "r²SCAN by independent particles, moved to HSE06's gap, without excitons, local fields, phonons or spin–orbit coupling", "program": "dft", "known_error": "In our tests on 54 crystals with direct gaps over 1.2 eV, it missed the refractive index measured below the gap by 3% on average, while Abbe numbers were about a quarter too high, and absorption near the edge was often only half the measured."}, "notes": ["r²SCAN misplaces the f levels of La, so the transitions from or to them are unreliable.", "The onsets share the error of HSE06's gap. In our tests on 25 oxides of early transition metals to which it gave 2 to 4 eV, HSE06 missed the measured gap, mostly an edge of absorption, by 0.4 eV on average, and was usually too wide.", "The remaining notes are on the crystal's structure and ground state.", "The gap in r²SCAN is typically 20 to 30% too narrow, by our tests."], "values": {"refractive_index_at_long_wavelengths": 2.24, "electronic_permittivity": 5.03, "refractive_index_at_589_nm": 2.33, "refractive_index_at_589_nm_by_polarisation": {"across c": 2.33, "along c": 2.34}, "birefringence_at_long_wavelengths": 0.013, "birefringence_at_589_nm": 0.014, "abbe_number": 18, "onset_of_direct_absorption_at_1_per_μm_eV": 3.8, "onset_above_band_gap_eV": 0.41, "onset_of_direct_absorption_at_10_per_μm_eV": 4.07, "direct_absorption_at_589_nm_per_μm": 0, "efficiency_of_an_ideal_solar_cell_0.5_μm_thick_by_direct_absorption_percent": 0.4}, "structure": {"cell": {"a": 5.478, "c": 7.826}, "sites": [["Na", "1a", 0, 0, 0], ["Sr", "1b", 0.5, 0.5, 0.5], ["Sr", "1c", 0, 0, 0.5], ["La", "1d", 0.5, 0.5, 0], ["Ti", "4m", 0, 0.5, 0.2479], ["O", "2e", 0.5, 0, 0], ["O", "2f", 0.5, 0, 0.5], ["O", "4n", 0.223, 0.223, 0.249], ["O", "4n", 0.2871, 0.2871, 0.7545]], "relaxed_in": "r²SCAN", "starting_structure": "a calculated one from the Materials Project"}, "ground_state": {"method": "r²SCAN", "program": "dft", "energy_above_hull_meV_per_atom": 14, "magnetic_order": "none"}, "notes_on_the_results": {"notes": ["Every transition is moved up by 1.11 eV, which makes the least direct gap 3.39 eV, as in HSE06. That is also its band gap. The calculated cell is nearly 2 copies of a smaller one, whose bands it folds together, so the least direct gap here may be an indirect gap of that smaller cell.", "The transition across r²SCAN's least direct gap, at M in this cell's folded zone, is forbidden or nearly so: its Kane energy 2|p|²/m is under 0.01 eV. The first transition at that point whose mean Kane energy is 1 eV or more lies 0.81 eV higher.", "Direct absorption that is under 1 per μm, but can still matter in a thick piece, begins at the least direct gap of 3.39 eV.", "The polarisations' onsets lie close together: their spread, from where one reaches 1 per μm to where all do, is 0.02 eV.", "Up to 10 eV, the mean ε₂, smoothed by 0.1 eV, has peaks of 8.5 at 5.9 eV and 4.9 at 9.3 eV."]}, "run_times": {"this_property": ["HSE06 single point with band energies (20 atoms, 75 k-points, bands at 7 k-points): 43 s on 16 vCPUs (Intel Xeon).", "r²SCAN single point with independent-particle optics (20 atoms, 72 k-points, 176 bands, k·p interpolation between the k-points): 2.9 min on 4 vCPUs (Intel Xeon).", "r²SCAN single point with independent-particle optics (20 atoms, 72 k-points, 1 k-point for the optics, 70 empty bands): 53 s on 4 vCPUs (Intel Xeon).", "Together these used 26 vCPU-minutes."]}}